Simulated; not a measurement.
{"formula": "K2NbI4Br2", "space_group": "C2/m", "property": "relaxed structure and formation energy", "method": {"name": "r²SCAN+rVV10", "program": "our DFT code"}, "notes": ["A learned potential took the relaxation's first steps, and DFT finished it. No distortion of lower symmetry was looked for, except any that an order of spins or orbitals brings, so the crystal may be unstable against one.", "The values with spin–orbit coupling rest on a further run, with no atom moved and the spins started along c. All the others leave it out. In our tests on six compounds, our DFT code and VASP differed by 0.01 eV per atom on average in the coupling's effect on the formation energy.", "The hull is built from a list of measured and predicted phases of these elements, in the same method. Most of those were relaxed by a learned potential and then loosely by DFT, which in a few left the potential's cell as it was.", "In our tests the cohesive energies of 22 transition metals missed by 0.4 eV per atom on average, and a compound carries its elements' errors in proportion.", "A label such as I1 counts that element's sites, in the structure's order.", "The formation energy is relative to bcc K, bcc Nb, solid I₂ and solid Br₂.", "Our list of phases has no other structure of this formula, so none was compared.", "Its gap is called direct or indirect in the zone of the magnetic cell, which is twice as large as the crystal's primitive cell and folds its bands.", "Without a U, the gap in r²SCAN+rVV10 of a compound with moments on an open d shell can be several times too narrow.", "r²SCAN+rVV10 can choose the wrong magnetic order, or give one to a crystal that really has none."], "structure": {"cell": {"a": 10.02, "b": 11.698, "c": 7.48, "beta": 131.76}, "sites": [["K", "4g", 0, 0.2259, 0], ["Nb", "2c", 0, 0, 0.5], ["I", "4h", 0, 0.2427, 0.5], ["I", "4i", 0.3005, 0, 0.9934], ["Br", "4i", 0.2019, 0, 0.407]], "relaxed_in": "r²SCAN+rVV10", "before_relaxation": {"source": "a calculated one, made by putting other elements into a structure from the Materials Project or the Crystallography Open Database and relaxing it with the learned potential PET-OMat", "space_group": "C2/m", "cell": {"a": 10.728, "b": 11.736, "c": 7.824, "beta": 133.05}, "sites": [["K", "4g", 0, 0.2305, 0], ["Nb", "2c", 0, 0, 0.5], ["I", "4h", 0, 0.2422, 0.5], ["I", "4i", 0.2977, 0, 0.9822], ["Br", "4i", 0.1831, 0, 0.3973]]}}, "values": {"formation_energy_eV_per_atom": -1.213, "energy_above_hull_meV_per_atom": 3, "cohesive_energy_eV_per_atom": 3.15, "band_gap_eV": 0.5, "gap_is_direct": false, "least_direct_gap_eV": 0.54, "density_g_per_cm3": 4.26, "volume_Å3_per_atom": 36.33, "magnetic_order": "antiferromagnetic", "kind_of_order_is_decided_in_this_method": true, "net_moment_μB_per_formula_unit": 0.0, "formation_energy_with_spin_orbit_eV_per_atom": -1.203, "band_gap_with_spin_orbit_eV": 0.49, "dimensions_of_bonding": 3, "is_polar": false, "nearest_neighbours_Å": {"Nb–Br": 2.54, "Nb–I": 2.81, "K–Br": 3.48}, "neighbours": {"K": "2 Br at 3.48 Å and 8 I at 3.75 to 4.03 Å", "Nb": "2 Br at 2.54 Å (180° apart) and 4 I (2 at 2.81 and 2 at 2.84 Å) [NbBr₂I₄ octahedron]", "I1": "1 Nb at 2.84 Å and 4 K (2 at 3.75 and 2 at 3.78 Å)", "I2": "1 Nb at 2.81 Å and 4 K (2 at 3.76 and 2 at 4.03 Å)", "Br": "1 Nb at 2.54 Å and 2 K at 3.48 Å"}, "lowest_mixture_of_other_formulas": [{"formula": "NbI2Br2", "space_group": "Immm", "share_of_atoms": 0.556, "formation_energy_eV_per_atom": -0.835, "structure_is_from": "OQMD"}, {"formula": "KI", "space_group": "Fm-3m", "share_of_atoms": 0.444, "formation_energy_eV_per_atom": -1.693, "structure_is_from": "the Materials Project"}], "energy_above_that_mixture_meV_per_atom": 3}, "notes_on_the_results": {"on_the_method": {"known_error": "On compounds with a large volume per atom in our tests, it missed measured formation enthalpies by 0.06 eV per atom and volumes by 1.7% on average. Its competing phases and elements may have used any of our builds. Put on one zero, their energies agreed within 0.13 meV per atom in nine of ten, but about one magnetic run in fifty ended in another state."}}, "run_times": {"relaxation_and_ground_state": ["The learned potential PET-MAD, first guess at the structure, which DFT may not use (9 atoms): 9 s on 4 vCPUs (Intel Xeon).", "Our DFT code, r²SCAN+rVV10 single point, 3 runs (9 atoms): from 9 s (60 k-points, light settings) to 28 s (60 k-points, spin-polarised, light settings) on 4 vCPUs, summing to 59 s.", "Our DFT code, r²SCAN+rVV10 single point, 7 runs (spin-polarised): from 8 s to 18 s (both of those: 18 atoms, 32 k-points, light settings) on 16 vCPUs, summing to 79 s.", "Our DFT code, r²SCAN+rVV10 relaxation, 4 runs (spin-polarised): from 13 s (9 atoms, 60 k-points, 7 steps) to 44 s (18 atoms, 64 k-points, 4 steps) on 16 vCPUs, summing to 97 s.", "Our DFT code, r²SCAN+rVV10 single point with band energies, 3 runs (18 atoms, spin-polarised): from 29 s (24 k-points, bands at 11 k-points) to 2.0 min (64 k-points, bands at 77 k-points) on 16 vCPUs, summing to 3.0 min.", "Our DFT code, r²SCAN+rVV10+SOC single point with band energies (18 atoms, 24 k-points, bands at 11 k-points): 78 s on 16 vCPUs (Intel Xeon).", "Together these used 2.0 vCPU-hours."]}}